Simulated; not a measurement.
{"material": "amorphous SiO₂/largely crystalline HfO₂ with an oxide layer of 50% P and 50% V, at 10.9×10¹⁴ cations/cm²", "family": "thinner and thicker dipole layers between amorphous silica and largely crystalline hafnia", "design": {"dopant": "P", "codopant": "V", "share": 50, "cations": 12}, "added_cations_1e14_per_cm2": {"P": 5.44, "V": 5.44}, "method": "Learned potentials made this structure. NEP89 quenched the two films, and PET-MAD relaxed them, and then, with every mass set to 25 u, melted the middle of the stack at 5000 K, held it at 3200 K for 4.5 ps, cooled it to 1400 K in 9 ps and then to 100 K, and relaxed it. r²SCAN at 500 eV (PAW, Γ point, dipole correction) then relaxed it for up to 12 steps, towards 0.12 eV/Å. Atoms tagged 0 stayed where the potentials put them, and those tagged 2 moved as one body. The undoped stacks' and crystalline oxides' values were calculated beforehand in the DFT code, with the same PAW files. A threshold shift is the vacuum step of a blank, which is the same stack with a layer of HfO₂, less this stack's. In trials with P alone, at eight cations a cell, no chain of bonds joined the silica to the hafnia in 3 of 16 cells. The shift of such a cell is that of two separate faces with the oxide between them, and not of a bonded gate stack. The blank's layer has as many cations as this one. What HSE06 adds to the blank is taken from a blank with eight. No cell was tested for whether bonds still join the silica to the hafnia.", "check_against_measurements": "At this dose the method failed its check. With La, Al and Y, mean shifts from the blank were 0.37 V off, where predicting no shift gives 0.29, though the three came out in the measured order. From the stack with no layer, which wasn't the check's zero, they were 0.20 V off. The measured values were interpolated or scaled from other doses, and the other elements and quantities are unchecked at this one. No measured shift was compared for P. No measured shift was compared for V.", "limits": "There is no silicon channel, gate metal or fixed charge, and the layer was put at the interface by hand. The potentials have no explicit long-range electrostatics. PET-MAD's energies favour large dipoles more than r²SCAN's do, so it probably exaggerates differences between layers. The slab's free faces can set its gap. The melt's height is fixed by an assumed volume for each oxide, which the added thickness mostly repeats.", "note": "This is one small glass. Its step scatters from glass to glass by 0.6 to 1.2 V, depending on the layer, so only the mean of many is a prediction. A state's shares are as the DFT code divides it among the atoms, and another division would give other shares.", "zero_of_the_shifts": "The blank only adds HfO₂ to HfO₂, which should shift nothing, yet its vacuum step lies 0.41 ± 0.05 V from that of the stack with no layer, for an unknown cause. So the zero of these shifts is unsure by about that much, and those from the blank were mostly more negative than the measured ones.", "r2SCAN": {"vacuum_step_hafnia_less_silica_eV": -1.097, "slab_gap_eV": 1.933, "highest_filled_state_shares": {"Si": 0.0, "O": 0.94, "Hf": 0.0, "V": 0.01, "P": 0.04}, "lowest_empty_state_shares": {"Si": 0.02, "O": 0.28, "Hf": 0.0, "V": 0.69, "P": 0.0}, "threshold_shift_V": -0.629, "largest_force_left_eV_per_angstrom": 0.115, "dopants": {"P": {"effective_coordination_number": 3.94, "oxygen_bond_angstrom": 1.535, "share_of_its_oxygens_on_Si": 0.12, "share_of_its_oxygens_on_Hf": 0.5}, "V": {"effective_coordination_number": 3.86, "oxygen_bond_angstrom": 1.722, "share_of_its_oxygens_on_Si": 0.36, "share_of_its_oxygens_on_Hf": 0.16}}, "Si_O_Si_bridges": 42, "oxygens_on_one_Si": 12, "O_O_bonds": 0}, "structure_from_the_learned_potentials": {"cell_angstrom": [10.5, 10.5, 32.0], "elements": "Si Si O O O O Si Si O Si Si Si O O Si O O O O O Si Si Si O Si Si O O Si Si O Si O O O O O Si Si O O O O O O O O O O O Si O Si O O O Si O O O Si O O O O O O O O Si Si O O O O O O O O Hf Hf O Hf Hf O O Hf O O Hf Hf O O O Hf O O O O O O O Hf O O Hf Hf Hf Hf O O Hf Hf O O O Hf Hf O O O O O O Hf O O Hf Hf O O O O Hf O O Hf O O O Hf O Hf O O O O V O O O O O P O O V O O O O O V O V O O P O O V V O O P O O P O O P O P O O O", "tags": "010100010111011111010101011000001110111100011011101101011010000110011010122222112222222112211212121211111112222112212221112122121212211111221111111111111111111111111111111111111111111111", "positions_angstrom": [[0.085, 1.847, 6.297], [1.057, 9.647, 9.708], [5.733, 1.923, 8.96], [2.668, 3.944, 12.103], [9.48, 2.924, 5.666], [9.494, 8.159, 6.237], [8.336, 3.964, 6.293], [10.389, 0.373, 12.012], [6.788, 7.422, 6.008], [1.715, 5.256, 12.295], [6.983, 1.772, 9.949], [5.017, 2.442, 13.59], [6.843, 3.628, 5.718], [2.648, 9.92, 9.964], [3.835, 9.118, 10.768], [2.24, 6.304, 13.387], [4.73, 6.803, 13.9], [9.221, 9.898, 12.462], [8.656, 5.58, 6.189], [8.715, 7.616, 13.701], [0.212, 9.227, 6.588], [1.533, 9.716, 14.231], [4.4, 2.756, 8.565], [1.678, 5.819, 10.804], [8.275, 7.118, 6.669], [8.717, 6.91, 9.724], [0.218, 0.346, 10.41], [4.267, 8.167, 5.226], [3.259, 9.254, 5.976], [3.869, 7.798, 8.344], [1.657, 8.867, 5.865], [5.261, 3.991, 5.98], [9.615, 3.589, 10.123], [3.395, 7.957, 11.798], [0.804, 8.325, 10.626], [4.216, 2.88, 5.354], [4.613, 10.21, 11.648], [6.067, 0.008, 12.283], [8.278, 4.184, 10.901], [5.675, 3.872, 14.027], [1.594, 2.156, 5.748], [10.28, 0.24, 6.101], [2.362, 7.375, 8.772], [4.695, 8.271, 9.66], [4.758, 5.106, 11.222], [8.092, 7.309, 8.29], [8.36, 1.477, 9.166], [4.638, 2.623, 11.997], [7.03, 3.233, 10.624], [3.715, 9.208, 7.547], [1.178, 6.967, 9.824], [8.504, 7.981, 10.925], [5.203, 6.975, 5.905], [0.298, 4.76, 12.844], [8.313, 3.641, 7.874], [6.787, 9.122, 12.695], [8.315, 8.572, 12.448], [0.012, 2.103, 7.899], [7.965, 5.626, 10.334], [4.516, 6.73, 7.345], [3.172, 1.799, 6.025], [5.078, 5.465, 5.28], [3.427, 1.845, 7.636], [1.244, 10.427, 12.789], [10.239, 6.49, 9.267], [3.462, 0.288, 5.469], [4.916, 3.97, 7.592], [5.896, 1.081, 13.517], [6.913, 0.651, 11.079], [9.313, 2.744, 8.767], [3.349, 7.492, 13.335], [0.502, 9.185, 8.207], [1.366, 3.317, 16.252], [4.348, 4.212, 24.961], [1.871, 2.457, 26.719], [4.68, 5.962, 26.773], [9.93, 2.454, 26.774], [1.871, 5.959, 26.72], [7.157, 2.227, 20.625], [10.101, 4.236, 16.724], [3.237, 9.458, 25.246], [7.12, 9.46, 26.718], [5.825, 7.708, 26.348], [0.574, 4.204, 26.348], [4.348, 0.71, 24.962], [1.82, 7.709, 24.76], [0.573, 7.705, 26.347], [2.342, 5.956, 19.721], [2.915, 0.573, 20.65], [0.576, 0.705, 26.349], [8.488, 9.458, 25.246], [0.255, 8.83, 14.64], [4.062, 7.12, 18.48], [9.6, 0.706, 24.961], [1.485, 4.151, 20.001], [7.07, 7.705, 24.76], [0.355, 2.083, 22.41], [1.871, 9.457, 26.719], [5.944, 9.21, 23.079], [7.122, 5.96, 26.72], [3.086, 2.337, 23.159], [9.468, 7.179, 20.568], [7.052, 4.821, 22.572], [5.906, 4.319, 18.158], [4.258, 9.816, 18.873], [4.549, 7.766, 22.745], [10.395, 4.009, 22.924], [3.236, 5.961, 25.246], [5.823, 0.708, 26.348], [4.679, 9.458, 26.773], [7.118, 2.457, 26.718], [6.44, 0.423, 22.589], [9.009, 5.487, 19.757], [9.931, 5.956, 26.771], [1.82, 4.208, 24.763], [3.204, 9.498, 23.144], [8.487, 2.455, 25.247], [8.487, 5.956, 25.246], [4.677, 2.461, 26.774], [7.308, 4.847, 20.553], [1.52, 4.645, 21.984], [9.884, 3.943, 20.816], [9.598, 4.204, 24.962], [8.437, 2.812, 23.068], [3.237, 2.46, 25.246], [7.07, 0.707, 24.762], [5.472, 3.538, 22.152], [5.822, 4.209, 26.349], [8.941, 1.81, 21.327], [7.067, 4.209, 24.763], [6.037, 6.424, 22.692], [1.82, 0.71, 24.761], [9.598, 7.707, 24.959], [5.548, 3.458, 20.03], [3.792, 7.714, 20.88], [3.471, 6.025, 23.186], [9.994, 9.074, 20.416], [8.258, 0.017, 21.946], [4.349, 7.71, 24.959], [9.93, 9.455, 26.773], [1.963, 0.515, 22.504], [8.202, 8.287, 16.322], [3.524, 4.129, 22.43], [8.236, 5.114, 17.777], [5.037, 8.467, 16.431], [1.145, 8.788, 19.375], [1.226, 2.616, 13.773], [5.161, 5.368, 14.864], [8.423, 4.108, 12.526], [9.797, 5.949, 15.534], [3.876, 5.005, 15.678], [6.545, 6.841, 18.264], [2.415, 9.009, 17.002], [3.743, 6.552, 19.867], [3.584, 3.272, 9.873], [4.725, 1.746, 19.221], [9.592, 7.633, 15.369], [5.294, 0.147, 21.008], [8.306, 0.285, 16.725], [9.4, 3.328, 14.897], [6.489, 5.618, 16.064], [1.776, 0.496, 15.239], [2.058, 2.214, 15.082], [2.855, 8.784, 14.172], [9.806, 3.374, 13.292], [4.742, 5.503, 20.337], [6.761, 9.37, 18.154], [6.713, 5.49, 17.602], [9.822, 1.851, 12.414], [3.344, 3.501, 20.52], [5.231, 8.458, 17.974], [0.999, 9.108, 17.678], [8.914, 5.51, 23.035], [0.12, 7.834, 16.876], [3.999, 3.863, 11.276], [0.596, 0.442, 17.586], [9.118, 9.135, 18.528], [4.26, 0.453, 19.907], [0.169, 4.974, 18.532], [3.766, 2.279, 14.615], [0.068, 1.555, 18.478], [9.853, 0.888, 19.703], [8.126, 9.495, 17.392], [9.619, 2.512, 17.749], [0.492, 9.85, 21.92], [1.232, 2.368, 19.052]]}, "structure_after_r2SCAN": {"cell_angstrom": [10.5, 10.5, 32.0], "elements": "Si Si O O O O Si Si O Si Si Si O O Si O O O O O Si Si Si O Si Si O O Si Si O Si O O O O O Si Si O O O O O O O O O O O Si O Si O O O Si O O O Si O O O O O O O O Si Si O O O O O O O O Hf Hf O Hf Hf O O Hf O O Hf Hf O O O Hf O O O O O O O Hf O O Hf Hf Hf Hf O O Hf Hf O O O Hf Hf O O O O O O Hf O O Hf Hf O O O O Hf O O Hf O O O Hf O Hf O O O O V O O O O O P O O V O O O O O V O V O O P O O V V O O P O O P O O P O P O O O", "tags": "010100010111011111010101011000001110111100011011101101011010000110011010122222112222222112211212121211111112222112212221112122121212211111221111111111111111111111111111111111111111111111", "positions_angstrom": [[0.085, 1.847, 6.297], [1.092, 9.612, 9.701], [5.733, 1.923, 8.96], [2.8, 3.961, 12.127], [9.48, 2.924, 5.666], [9.494, 8.159, 6.237], [8.336, 3.964, 6.293], [10.487, 0.319, 12.001], [6.788, 7.422, 6.008], [1.809, 5.239, 12.313], [6.997, 1.69, 9.926], [5.176, 2.382, 13.482], [6.843, 3.628, 5.718], [2.686, 9.867, 9.992], [3.879, 9.058, 10.778], [2.35, 6.27, 13.413], [4.879, 6.726, 13.816], [9.326, 9.826, 12.426], [8.656, 5.58, 6.189], [8.899, 7.521, 13.662], [0.212, 9.227, 6.588], [1.699, 9.655, 14.179], [4.4, 2.756, 8.565], [1.692, 5.792, 10.821], [8.275, 7.118, 6.669], [8.719, 6.834, 9.707], [0.283, 0.33, 10.397], [4.267, 8.167, 5.226], [3.259, 9.254, 5.976], [3.869, 7.798, 8.344], [1.657, 8.867, 5.865], [5.261, 3.991, 5.98], [9.644, 3.549, 10.131], [3.44, 7.853, 11.758], [0.813, 8.293, 10.616], [4.216, 2.88, 5.354], [4.666, 10.089, 11.721], [6.165, -0.105, 12.24], [8.308, 4.118, 10.928], [5.856, 3.819, 13.866], [1.594, 2.156, 5.748], [10.28, 0.24, 6.101], [2.362, 7.375, 8.772], [4.73, 8.248, 9.641], [4.901, 5.03, 11.17], [8.092, 7.309, 8.29], [8.368, 1.458, 9.119], [4.69, 2.542, 11.918], [7.107, 3.085, 10.732], [3.715, 9.208, 7.547], [1.184, 6.931, 9.826], [8.551, 7.881, 10.927], [5.203, 6.975, 5.905], [0.429, 4.693, 12.9], [8.313, 3.641, 7.874], [6.909, 9.043, 12.708], [8.434, 8.488, 12.446], [0.012, 2.103, 7.899], [7.961, 5.531, 10.289], [4.516, 6.73, 7.345], [3.172, 1.799, 6.025], [5.078, 5.465, 5.28], [3.427, 1.845, 7.636], [1.358, 10.38, 12.754], [10.253, 6.433, 9.258], [3.462, 0.288, 5.469], [4.916, 3.97, 7.592], [6.08, 1.044, 13.41], [6.912, 0.462, 10.936], [9.313, 2.744, 8.767], [3.484, 7.429, 13.307], [0.502, 9.185, 8.207], [1.599, 3.23, 16.193], [4.612, 3.864, 24.881], [2.136, 2.109, 26.639], [4.945, 5.614, 26.693], [10.195, 2.106, 26.694], [2.136, 5.611, 26.64], [7.452, 2.094, 20.438], [10.345, 4.132, 16.685], [3.502, 9.11, 25.166], [7.385, 9.112, 26.638], [6.09, 7.36, 26.268], [0.838, 3.856, 26.269], [4.612, 0.362, 24.882], [2.085, 7.361, 24.68], [0.838, 7.357, 26.268], [2.608, 5.78, 19.692], [3.159, 0.343, 20.58], [0.841, 0.357, 26.269], [8.753, 9.11, 25.166], [0.436, 8.76, 14.594], [4.236, 6.97, 18.355], [9.865, 0.358, 24.881], [1.751, 3.973, 19.932], [7.335, 7.357, 24.681], [0.607, 1.818, 22.337], [2.136, 9.109, 26.639], [6.309, 8.852, 22.9], [7.386, 5.612, 26.64], [3.357, 1.998, 23.082], [9.636, 7.02, 20.498], [7.319, 4.49, 22.484], [6.19, 4.116, 17.981], [4.54, 9.608, 18.841], [4.841, 7.432, 22.679], [10.684, 3.708, 22.87], [3.501, 5.613, 25.166], [6.088, 0.36, 26.268], [4.944, 9.11, 26.693], [7.383, 2.109, 26.638], [6.79, 0.075, 22.482], [9.249, 5.308, 19.706], [10.196, 5.608, 26.691], [2.085, 3.86, 24.683], [3.5, 9.175, 23.064], [8.752, 2.107, 25.167], [8.752, 5.608, 25.166], [4.942, 2.113, 26.694], [7.554, 4.664, 20.464], [1.784, 4.366, 21.923], [10.128, 3.711, 20.746], [9.862, 3.856, 24.882], [8.658, 2.466, 22.981], [3.502, 2.112, 25.166], [7.335, 0.359, 24.682], [5.71, 3.291, 22.001], [6.087, 3.861, 26.27], [9.194, 1.657, 21.162], [7.332, 3.861, 24.683], [6.303, 6.077, 22.634], [2.085, 0.362, 24.681], [9.863, 7.359, 24.879], [5.802, 3.281, 19.876], [4.147, 7.472, 20.794], [3.749, 5.697, 23.1], [10.142, 8.93, 20.406], [8.558, -0.26, 21.636], [4.614, 7.362, 24.88], [10.195, 9.107, 26.693], [2.24, 0.187, 22.442], [8.422, 8.161, 16.264], [3.77, 3.797, 22.37], [8.487, 5.003, 17.704], [5.262, 8.322, 16.332], [1.321, 8.667, 19.344], [1.362, 2.512, 13.718], [5.396, 5.295, 14.751], [8.541, 4.097, 12.542], [10.022, 5.822, 15.487], [4.154, 4.9, 15.61], [6.719, 6.666, 18.134], [2.659, 8.878, 17.027], [4.023, 6.352, 19.746], [3.576, 3.277, 9.862], [4.944, 1.55, 19.138], [9.816, 7.512, 15.324], [5.547, 0.026, 20.971], [8.486, 0.155, 16.67], [9.542, 3.22, 14.891], [6.767, 5.482, 15.926], [1.993, 0.418, 15.187], [2.247, 2.134, 15.0], [3.042, 8.747, 14.127], [9.919, 3.31, 13.286], [5.055, 5.299, 20.086], [6.984, 9.188, 18.1], [6.959, 5.328, 17.468], [9.902, 1.793, 12.409], [3.603, 3.325, 20.423], [5.459, 8.262, 17.874], [1.219, 8.981, 17.656], [9.168, 5.181, 22.981], [0.349, 7.713, 16.8], [4.085, 3.825, 11.249], [0.829, 0.301, 17.468], [9.349, 9.013, 18.456], [4.51, 0.264, 19.848], [0.416, 4.83, 18.494], [3.945, 2.229, 14.522], [0.352, 1.41, 18.386], [10.191, 0.722, 19.624], [8.341, 9.361, 17.337], [9.882, 2.378, 17.703], [0.75, 9.548, 21.91], [1.537, 2.21, 18.934]]}, "run_times": ["melt and quench of 2 cells with the learned potential PET-MAD, 64 runs (186 atoms): 2,482 to 6,458 s each on 4 vCPUs (AMD EPYC, Intel Xeon).", "r²SCAN relaxation, 127 runs (186 atoms): 178 to 1,046 s each on 16 vCPUs (AMD EPYC, Intel Xeon).", "HSE06 single point, 4 runs (186 atoms): 775 to 1,343 s each on 16 vCPUs (AMD EPYC, Intel Xeon)."]}